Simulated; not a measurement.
{"subject": "cubic SrTiO₃ with Nb on 12.5% of the Ti sites (2.1×10²¹ cm⁻³)", "series": ["Dopants on 12.5% of the Ti sites of cubic SrTiO₃ (2.1×10²¹ cm⁻³)", "Nb on Ti in cubic SrTiO₃"], "host": {"name": "cubic SrTiO₃", "space_group": "Pm-3m", "conventional_vectors_ang": {"a": [3.907, 0.0, 0.0], "b": [0.0, 3.907, 0.0], "c": [0.0, 0.0, 3.907]}, "about": "Its lattice was relaxed beforehand in our DFT code, with r²SCAN. It's kept cubic, as at room temperature, though its octahedra would turn at 0 K.", "conduction_edge_at": "Γ", "valence_edge_at": "R"}, "cell": {"about": "One neutral dopant in a periodic cell with the undoped lattice, so the dopants form an ordered array, all of them substitutional, with no pairs, clusters or compensating defects. It doesn't show whether so much can be dissolved, or how much of it would be active in a real sample. In particular, one neutral dopant can't form a negative DX centre by taking another's electron.", "formula": "Sr8Ti7O24Nb", "nearest_dopants_apart_ang": 7.8, "vectors_ang": [[7.813, 0.0, 0.0], [0.0, 7.813, 0.0], [0.0, 0.0, 7.813]]}, "structure": {"method": "r²SCAN in VASP 6.6.1 (our patched build), on a k-mesh of 4×4×4, shifted off Γ, with our own optimiser. PBEsol first relaxed 6 starts with no symmetry in a cell of 80 atoms: the dopant on its site, with its neighbours moved out or in, with a bond broken in either of two ways, and shaken. r²SCAN then relaxed the lowest few there, each with the symmetry that it nearly had, and the best once more with no symmetry and a bond stretched. The lowest, and up to three others that might be lower at this concentration, were then relaxed in this cell. A form with less symmetry is taken only if it's lower by about 0.03 eV. In r²SCAN, a dopant whose valence differs from the replaced atom's began with a moment, and unless one is given lost it, or was lower without it. A hybrid's own relaxation, which wasn't run, might trap a carrier that this leaves free.", "site": "Ti site, beside 6 O", "point_group": "m-3m", "keeps_the_site's_symmetry": true, "dopant's_move_ang": 0.0, "bonds_ang": ["O 1.962", "O 1.962", "O 1.962", "O 1.962", "O 1.962", "O 1.962"], "the_replaced_atom's_bonds_ang": ["O 1.953", "O 1.953", "O 1.953", "O 1.953", "O 1.953", "O 1.953"], "atoms_near_the_dopant_ang": ["Nb 0.000 0.000 0.000", "O -1.962 0.000 0.000", "O 0.000 -1.962 0.000", "O 0.000 0.000 -1.962", "O 0.000 0.000 1.962", "O 0.000 1.962 0.000", "O 1.962 0.000 0.000", "Sr -1.982 -1.982 -1.982", "Sr -1.982 -1.982 1.983", "Sr -1.982 1.983 -1.982", "Sr -1.982 1.983 1.983", "Sr 1.983 -1.982 -1.982", "Sr 1.983 -1.982 1.983", "Sr 1.983 1.983 -1.982", "Sr 1.983 1.983 1.983"], "notes": ["Some starts went lower by distorting the host throughout the cell, and those forms weren't taken."]}, "lattice_strain": {"method": "r²SCAN in VASP 6.6.1 (our patched build): the doped cell's stress, less the undoped cell's and corrected for the plane waves' cutoff and the forces left on its atoms, over the host's stiffness. This is the strain that would free the cell, to first order, averaged over the dopant's orientations. It includes the free carriers' own effect. The bands below are at the undoped lattice, and the gap's further change is the undoped host's under this strain, in r²SCAN.", "known_error": "Against measured lattices, for 17 dopants in Si, Ge, diamond, GaAs, GaSb and two oxides, the median error in the strain over the dopants' density was 0.25 Å³, or 9%, with every sign right, which passed our check. In those oxides, Nb's in SrTiO₃ was 1% too large, and Sn's in In₂O₃ 37% too small. It has no layered host.", "mean_linear_strain_percent": 0.444, "linear_strain_over_the_dopants'_density_ang3": 2.12, "gap's_further_change_eV": -0.03}, "bands": {"method": "Each method is a self-consistent run in VASP 6.6.1 (our patched build) on the structure above, with a Gaussian smearing of 0.08 eV and no spin–orbit coupling. Our own script unfolds its orbitals by projecting them on the host's Bloch states. A doped cell's band edge is where most of the weight of the host's edge state has gone, so the dopant's own states may lie in the gap beyond it. Where the dopant splits degenerate states, an edge or valley is the mean of those that fold onto one k-point of the cell. Changes are from the same cell with no dopant, and an edge's own shift is against the mean potential at the cores of the host's atoms beyond the dopant's neighbours. A share on an atom is that of the weight within all the atoms' spheres. Carriers count as free where over half of their orbital (or 35%, if that gives a whole number of them) lies on the host's few states nearest the edge, or nearly all on its nearest dozen, and the edge itself holds some. Two filled orbitals that share one such state evenly count as one. The plane waves reach 430 eV, with the PAW files Nb_sv, O_GW, Sr_sv and Ti_sv. The undoped host's Fermi surface for that many carriers comes from fine k-meshes of its primitive cell, in the same method, at 0 K, and gives the rigid bands' values. The unfolded band's shift and slope at 2 pairs of k-points then give the values with the dopant, and those with the same carriers in a uniform background in its place. Those points lie away from the array's Bragg planes, on HSE06's surface for the nearest of 0.5, 1, 2 or 3 carriers in the cell. An ordered array also slows an orbital just by mixing in the host's states that it folds nearby, as a random alloy wouldn't. So the slope is divided by that which the same mixture of up to 14 of the nearest would have in the rigid bands. The Fermi level and the edges keep the array's repulsion between those states, except among nearly level ones, whose mean is taken. The optical mass is ne²/ε₀ωp², with ωp unscreened, so a measured plasma edge lies lower by about √ε∞. It has no enhancement by phonons. None of these functionals has the carriers' dynamical screening, which narrows a real doped crystal's gap, and only the hybrid has part of their exchange. The array folds host states near the conduction edge onto each other, and the dopant's self-consistent potential mixes them. The scattering potential is the root-mean-square matrix element between those that first become nearly level, about 0.09 eV from the edge and 0.80 Å⁻¹ apart, times the cell's volume. Where a second band is nearly level at the same wavevector, the mean includes the element with it too, which may be zero by symmetry. In the Born approximation the rate of scattering between them goes as its square. It isn't a mobility, and says nothing of scattering between other states. It's left out where the dopant mixes them strongly with further levels. Levels are from the doped cell's valence edge, and their ranges are over the k-points that were run. The dopant's own are the states with over a quarter of their weight on it, within the energies that were looked at.", "known_error": "The masses missed our check against measured plasma energies: for 10 pairs of host and dopant, HSE06's median error was 32%, and the meta-GGAs' 19 to 34%. In HSE06, Mo in In₂O₃ got no mass, and counts as a miss. P in Ge was within 1%, Sn in In₂O₃ about 10% too light, C in GaAs 45% too heavy, and Nb in SrTiO₃ 65% too light. Two labs' masses for Al in ZnO themselves differ by a factor of 1.8. The rise of the absorption edge, or of the Fermi level over the valence edge, missed our check: for 10 donors in oxides and GaN, HSE06's was always above the measured one, by a median of 0.24 eV, or 82%, and the meta-GGAs' by 0.23 to 0.29 eV. It had the right order in 39 of the 41 pairs of one lab's samples that differ by over 0.05 eV. The gap's narrowing by carriers missed our check: for Si in β-Ga₂O₃ and Zn in GaAs, HSE06 gave only about 12% of that inferred from measurements, and the meta-GGAs about 5%. In our tests on F in ZnO and Al in Si, a cutoff of 620 eV with finer grids moved the meta-GGAs' change of gap, Fermi level and mass by at most 1%. For Al in 54 atoms of Si, a finer k-mesh moved HSE06's by 3%, 1% and under 1%. The array's shape matters. For 147 dopants in two shapes of cell, scaled to one concentration, r²SCAN's change of gap differed by a median of 0.012 eV (28% of it), and for one in ten by over 0.04 eV, or more than its own size. Between two shapes of cell, for 120 donors and acceptors in r²SCAN, the dopant's effect on the Fermi level differed by a median of 0.006 eV (2% of its depth), and for one in ten by over 0.04 eV (9%). Its effect on the mass differed by under 4% of the mass for nine in ten.", "HSE06, a screened hybrid": {"k_mesh": "3×3×3, through Γ", "spin": "It was started with a moment, and the array's moments are all parallel. An edge's level is the two spins' mean.", "outcome": "Each dopant gives 1 free electron to the host's conduction band, or 2.1×10²¹ cm⁻³.", "moment_bohr_magnetons": {"in_the_dopant's_sphere": 0.0, "in_its_neighbours'": -0.01}, "undoped_gap_eV": 3.307, "gap_change_eV": 0.054, "conduction_edge": {"shift_eV": -0.121, "weight_kept_percent": 79, "on_the_dopant_percent": 20.0, "split_in_the_minority_spin_between": [{"shift_eV": -0.099, "weight_percent": 78}, {"shift_eV": 0.293, "weight_percent": 21}], "minority_spin_over_majority_eV": 0.043}, "valence_edge": {"shift_eV": -0.175, "weight_kept_percent": 100, "on_the_dopant_percent": 0.0, "split_in_the_minority_spin_between": [{"shift_eV": -0.323, "weight_percent": 26}, {"shift_eV": -0.13, "weight_percent": 73}], "minority_spin_over_majority_eV": -0.012}, "free_electrons": {"undoped_in_a_uniform_background": {"gap_change_eV": 0.125, "fermi_level_above_the_conduction_edge_eV": 0.262, "optical_mass_in_electron_masses": 0.713, "unscreened_plasma_energy_eV": 2.01}, "undoped_with_rigid_bands": {"fermi_level_above_the_conduction_edge_eV": 0.242, "optical_mass_in_electron_masses": 0.727, "unscreened_plasma_energy_eV": 1.99, "states_at_the_fermi_level_per_eV_cm3": 1.5e+22}}, "scattering_potential_for_electrons_eV_ang3": 60.0, "notes": ["We couldn't follow the unfolded band at the sampled k-points, where the dopant mixes strongly with it or another band crosses it, so it's given no Fermi level or mass."]}, "r²SCAN, a meta-GGA": {"k_mesh": "6×6×6, shifted off Γ", "spin": "It was started with a moment, and lost it.", "outcome": "Each dopant gives 1 free electron to the host's conduction band, or 2.1×10²¹ cm⁻³.", "undoped_gap_eV": 2.279, "gap_change_eV": 0.145, "conduction_edge": {"shift_eV": -0.02, "weight_kept_percent": 88, "on_the_dopant_percent": 18.0, "split_between": [{"shift_eV": -0.02, "weight_percent": 88}, {"shift_eV": 0.222, "weight_percent": 12}]}, "valence_edge": {"shift_eV": -0.165, "weight_kept_percent": 100, "on_the_dopant_percent": 0.0, "split_between": [{"shift_eV": -0.307, "weight_percent": 27}, {"shift_eV": -0.113, "weight_percent": 73}]}, "free_electrons": {"with_the_dopant": {"fermi_level_above_the_conduction_edge_eV": 0.264, "fermi_level_above_the_valence_edge_eV": 2.688, "optical_mass_in_electron_masses": 0.742, "unscreened_plasma_energy_eV": 1.97}, "undoped_in_a_uniform_background": {"gap_change_eV": 0.177, "fermi_level_above_the_conduction_edge_eV": 0.227, "optical_mass_in_electron_masses": 0.789, "unscreened_plasma_energy_eV": 1.91}, "undoped_with_rigid_bands": {"fermi_level_above_the_conduction_edge_eV": 0.22, "optical_mass_in_electron_masses": 0.782, "unscreened_plasma_energy_eV": 1.92, "states_at_the_fermi_level_per_eV_cm3": 1.6e+22}, "rigid_bands'_change_with_spin_orbit_coupling": {"fermi_level's_depth_eV": 0.01, "optical_mass_percent": 0}}, "band_at_the_fermi_surface": {"slope_over_the_undoped_band's": 1.05, "at_each_pair_of_k_points": [0.99, 1.1], "with_only_the_seven_nearest_put_down_to_the_array": 1.05, "with_the_array's_own_slowing": 1.05, "weight_kept_percent": 97, "on_the_dopant_percent": 10.0, "mostly_in_its_shell": "d", "on_the_replaced_atom_when_undoped_percent": 12.0}, "scattering_potential_for_electrons_eV_ang3": 37.0, "dopant's_own_levels": [{"shell": "d", "lies": "in the conduction band", "mean_eV": 4.96, "range_eV": [4.71, 5.27], "filled_percent": 0, "on_the_dopant_percent": 31}], "energies_looked_at_eV": [-1.1, 5.2], "notes": ["It may also have a state with a moment, as another method does. Their energies weren't compared."]}, "TASK, a meta-GGA made for band gaps": {"k_mesh": "6×6×6, shifted off Γ", "spin": "It was started with a moment, and lost it.", "outcome": "Each dopant gives 1 free electron to the host's conduction band, or 2.1×10²¹ cm⁻³.", "undoped_gap_eV": 2.708, "gap_change_eV": 0.167, "conduction_edge": {"shift_eV": -0.01, "weight_kept_percent": 84, "on_the_dopant_percent": 19.0, "split_between": [{"shift_eV": -0.005, "weight_percent": 84}, {"shift_eV": 0.226, "weight_percent": 15}]}, "valence_edge": {"shift_eV": -0.177, "weight_kept_percent": 99, "on_the_dopant_percent": 0.0, "split_between": [{"shift_eV": -0.322, "weight_percent": 30}, {"shift_eV": -0.117, "weight_percent": 70}]}, "free_electrons": {"with_the_dopant": {"fermi_level_above_the_conduction_edge_eV": 0.251, "fermi_level_above_the_valence_edge_eV": 3.127, "optical_mass_in_electron_masses": 0.757, "unscreened_plasma_energy_eV": 1.95}, "undoped_in_a_uniform_background": {"gap_change_eV": 0.203, "fermi_level_above_the_conduction_edge_eV": 0.21, "optical_mass_in_electron_masses": 0.805, "unscreened_plasma_energy_eV": 1.89}, "undoped_with_rigid_bands": {"fermi_level_above_the_conduction_edge_eV": 0.203, "optical_mass_in_electron_masses": 0.801, "unscreened_plasma_energy_eV": 1.9, "states_at_the_fermi_level_per_eV_cm3": 1.7e+22}}, "band_at_the_fermi_surface": {"slope_over_the_undoped_band's": 1.06, "at_each_pair_of_k_points": [1.0, 1.1], "with_only_the_seven_nearest_put_down_to_the_array": 1.06, "with_the_array's_own_slowing": 1.05, "weight_kept_percent": 97, "on_the_dopant_percent": 11.0, "mostly_in_its_shell": "d", "on_the_replaced_atom_when_undoped_percent": 12.0}, "scattering_potential_for_electrons_eV_ang3": 38.0, "dopant's_own_levels": [{"shell": "d", "lies": "in the conduction band", "mean_eV": 5.42, "range_eV": [5.17, 5.73], "filled_percent": 0, "on_the_dopant_percent": 31}], "energies_looked_at_eV": [-1.1, 5.5], "notes": ["It may also have a state with a moment, as another method does. Their energies weren't compared."]}, "LAK, a meta-GGA made for gaps and bonding": {"k_mesh": "6×6×6, shifted off Γ", "spin": "It was started with a moment, and lost it.", "outcome": "Each dopant gives 1 free electron to the host's conduction band, or 2.1×10²¹ cm⁻³.", "undoped_gap_eV": 2.488, "gap_change_eV": 0.142, "conduction_edge": {"shift_eV": -0.024, "weight_kept_percent": 87, "on_the_dopant_percent": 19.0, "split_between": [{"shift_eV": -0.024, "weight_percent": 87}, {"shift_eV": 0.221, "weight_percent": 12}]}, "valence_edge": {"shift_eV": -0.166, "weight_kept_percent": 99, "on_the_dopant_percent": 0.0, "split_between": [{"shift_eV": -0.306, "weight_percent": 26}, {"shift_eV": -0.116, "weight_percent": 73}]}, "free_electrons": {"with_the_dopant": {"fermi_level_above_the_conduction_edge_eV": 0.259, "fermi_level_above_the_valence_edge_eV": 2.888, "optical_mass_in_electron_masses": 0.774, "unscreened_plasma_energy_eV": 1.93}, "undoped_in_a_uniform_background": {"gap_change_eV": 0.181, "fermi_level_above_the_conduction_edge_eV": 0.221, "optical_mass_in_electron_masses": 0.823, "unscreened_plasma_energy_eV": 1.87}, "undoped_with_rigid_bands": {"fermi_level_above_the_conduction_edge_eV": 0.214, "optical_mass_in_electron_masses": 0.817, "unscreened_plasma_energy_eV": 1.88, "states_at_the_fermi_level_per_eV_cm3": 1.7e+22}}, "band_at_the_fermi_surface": {"slope_over_the_undoped_band's": 1.05, "at_each_pair_of_k_points": [0.99, 1.1], "with_only_the_seven_nearest_put_down_to_the_array": 1.05, "with_the_array's_own_slowing": 1.05, "weight_kept_percent": 97, "on_the_dopant_percent": 11.0, "mostly_in_its_shell": "d", "on_the_replaced_atom_when_undoped_percent": 12.0}, "scattering_potential_for_electrons_eV_ang3": 39.0, "dopant's_own_levels": [{"shell": "d", "lies": "in the conduction band", "mean_eV": 5.11, "range_eV": [4.85, 5.41], "filled_percent": 0, "on_the_dopant_percent": 29}], "energies_looked_at_eV": [-1.1, 5.3], "notes": ["It may also have a state with a moment, as another method does. Their energies weren't compared."]}}, "run_times": ["PBEsol relaxation of a doped cell in VASP, 7 runs (80 atoms): 612 to 2,227 s each on 16 vCPUs (AMD EPYC).", "r²SCAN relaxation of a doped cell in VASP, 5 runs (80 atoms): 721 to 4,011 s each on 32 vCPUs (AMD EPYC).", "r²SCAN relaxation of a doped cell in VASP (40 atoms): 533 s on 16 vCPUs (AMD EPYC).", "r²SCAN stress of the doped cell in VASP (40 atoms): 715 s on 16 vCPUs (AMD EPYC).", "r²SCAN stress of the undoped cell in VASP (40 atoms): 393 s on 16 vCPUs (AMD EPYC).", "r²SCAN bands of the doped cell in VASP (40 atoms): 491 s on 16 vCPUs (AMD EPYC).", "r²SCAN bands of the undoped cell in VASP (40 atoms): 291 s on 16 vCPUs (AMD EPYC).", "r²SCAN bands of the undoped cell with carriers in a uniform background in VASP (40 atoms): 256 s on 16 vCPUs (AMD EPYC).", "TASK bands of the doped cell in VASP (40 atoms): 603 s on 16 vCPUs (Intel Xeon).", "TASK bands of the undoped cell in VASP (40 atoms): 344 s on 16 vCPUs (AMD EPYC).", "TASK bands of the undoped cell with carriers in a uniform background in VASP (40 atoms): 727 s on 16 vCPUs (AMD EPYC).", "LAK bands of the doped cell in VASP (40 atoms): 668 s on 16 vCPUs (AMD EPYC).", "LAK bands of the undoped cell in VASP (40 atoms): 421 s on 16 vCPUs (AMD EPYC).", "LAK bands of the undoped cell with carriers in a uniform background in VASP (40 atoms): 198 s on 16 vCPUs (AMD EPYC).", "HSE06 bands of the doped cell in VASP (40 atoms): 5,480 s on 32 vCPUs (AMD EPYC).", "HSE06 bands of the undoped cell in VASP (40 atoms): 2,588 s on 32 vCPUs (AMD EPYC).", "HSE06 bands of the undoped cell with carriers in a uniform background in VASP (40 atoms): 2,263 s on 32 vCPUs (Intel Xeon)."]}